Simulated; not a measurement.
{"formula": "CoO", "space_group": "Fm-3m", "property": "the elastic constants, and the bulk, shear and Young's moduli", "method": {"name": "small strains, starting from the crystal as relaxed in r²SCAN", "program": "our DFT code", "run_in": "r²SCAN", "as_run": ["Our DFT code strained the relaxed crystal, in r²SCAN."], "in_general": "The cell is strained slightly along each independent direction, its atoms are relaxed, and the elastic constants are read from the stresses, in the ground state's own method and magnetic order. The moduli are Hill's means for a dense polycrystal at 0 K. They say how a perfect crystal gives at first, and nothing of when it yields or breaks. Our DFT code, VASP or ABINIT gives the forces and stresses, and our own scripts fit the constants to them. Outside our DFT code they also relax the atoms, and they correct VASP's stress for its cutoff."}, "notes": ["Our DFT code strained the relaxed crystal, in r²SCAN."], "values": {"bulk_modulus_in_GPa": 199, "shear_modulus_in_GPa": 69, "Young's_modulus_in_GPa": 185}, "structure": {"cell": {"a": 4.23}, "sites": [["Co", "4a", 0, 0, 0], ["O", "4b", 0.5, 0.5, 0.5]], "relaxed_in": "r²SCAN", "starting_structure": "a measured one from the Crystallography Open Database"}, "notes_on_the_results": {"notes": ["Elastic constants in GPa (atoms relaxed under strains of about 1%, averaged over magnetic domains): C₁₁ = 299, C₁₂ = 149, C₄₄ = 65.1.", "A polycrystal, by Hill's mean: bulk modulus 199 GPa, shear modulus 68.8 GPa, Young's modulus 185 GPa, Poisson's ratio 0.35."]}, "run_times": {"this_calculation": ["Our DFT code, r²SCAN relaxation in a fixed cell for the elastic constants, with its SCF unconverged, 4 runs (4 atoms, 1,372 k-points, spin-polarised): 11 to 57 s each on 16 vCPUs (Intel Xeon), summing to 2.6 min.", "Our DFT code, r²SCAN relaxation in a fixed cell for the elastic constants, 6 runs (4 atoms, 1,372 k-points, spin-polarised, 1 step): 8 to 56 s each on 16 vCPUs (Intel Xeon), summing to 3.2 min.", "Together these used 93 vCPU-minutes."]}}